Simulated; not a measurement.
{"formula": "CrMnNi4Sn2", "space_group": "R-3m", "property": "plasma frequency and Fermi velocity", "method": {"name": "r²SCAN", "program": "The DFT code and BoltzTraP2 26.3.1", "known_error": "In our tests on 28 metals, its plasma frequencies missed the measured ones by 13% in the median and were mostly too high, most of all in the magnets Fe and FeSn, at 1.7 and 2.6 times the measured."}, "notes": ["BoltzTraP2 interpolated the bands from 213 irreducible k-points. The sums over the Fermi surface are at 300 K, without spin–orbit coupling. The plasma frequency is Drude's, unscreened. All electrons are taken to have one mean free path λ, which isn't calculated. Correlations that make electrons heavier are left out.", "These are the figures of the magnetic order that is given, and can change much with that order.", "The remaining notes are on the crystal's structure and ground state.", "r²SCAN puts the magnetic metals Cr, Fe and Co too low in energy beside many of their compounds, so one that has been made can seem unstable, most of all where that element is among its competing phases.", "r²SCAN can give a metal moments that are too large, or that the real one lacks, and can choose the wrong order."], "structure": {"cell": {"a": 4.257, "c": 20.892}, "sites": [["Cr", "3a", 0, 0, 0], ["Mn", "3b", 0, 0, 0.5], ["Ni", "6c", 0, 0, 0.1275], ["Ni", "6c", 0, 0, 0.3771], ["Sn", "6c", 0, 0, 0.252]], "relaxed_in": "r²SCAN", "starting_structure": "a calculated one from the Alexandria database"}, "values": {"plasma_frequency_eV": 4.62, "rms_fermi_velocity_1e5_m_per_s": 4.45, "resistivity_times_mean_free_path_1e-16_ohm_m2": 11.4, "lowest_plasma_frequency_eV": 4.01, "highest_plasma_frequency_eV": 4.89, "resistivity_times_mean_free_path_along_best_axis_1e-16_ohm_m2": 10.3, "resistivity_times_mean_free_path_along_worst_axis_1e-16_ohm_m2": 14.7, "spin_polarisation_of_current_percent": 41}, "ground_state": {"method": "r²SCAN", "program": "dft", "energy_above_hull_meV_per_atom": 47, "magnetic_order": "ferromagnetic"}, "notes_on_the_results": {"notes": ["The plasma frequency is 4.89 eV in the ab plane and 4.01 along c, with a root mean square of 4.62.", "The resistivity times λ is 10.3 × 10⁻¹⁶ Ω m² in the ab plane and 14.7 along c, with a harmonic mean of 11.4.", "The mean plasma frequency is 3.88 eV for the majority spin and 2.51 eV for the minority spin, which add in squares. In these sums the two spins have 0.24 and 0.32 states per eV and atom, with root-mean-square velocities of 5.74 and 3.20 × 10⁵ m/s. With one relaxation time, the current's spin polarisation is 41%, in favour of the majority spin."]}, "run_times": {"this_property": ["r²SCAN single point with band energies, 3 runs (8 atoms, 864 k-points, spin-polarised): from 9 s (bands at 98 k-points) to 22 s (bands at 320 k-points) on 16 vCPUs (AMD EPYC), summing to 52 s.", "BoltzTraP2, band interpolation and Boltzmann transport, 2 runs (8 atoms, 11 bands): 11 s (98 irreducible k-points) and 13 s (213 irreducible k-points) on 4 vCPUs (Intel Xeon).", "Together these used 15 vCPU-minutes."]}}